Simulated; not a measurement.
{"formula": "C17H16HgO2S2", "space_group": "P2_1", "property": "Bader charges", "method": {"name": "r²SCAN+rVV10, with Bader's analysis of the density", "program": "our DFT code", "known_error": "In our tests on over 100 crystals, our DFT code's and VASP's mean charges of an element differed by 0.01 e in the median, and by about 0.3 e at most, in perchlorates, where our DFT code's match a calculation with all the electrons."}, "notes": ["Sites are numbered by element in the order of the structure's list, and are given only where an element's atoms differ by 0.05 e or more.", "A Bader charge is not an oxidation state: in a salt it's usually smaller, and in an alloy it also counts how the atoms share the space.", "Our own script averages the atoms' charges, and gives any maximum of the density on a bond between two like atoms of a non-metal or metalloid to those atoms.", "The values leave out spin–orbit coupling.", "The remaining notes are on the crystal's structure and ground state.", "In a crystal of molecules, the gap in r²SCAN+rVV10 was typically 35 to 45% narrower than by G₀W₀ in our tests."], "structure": {"cell": {"a": 11.492, "b": 5.239, "c": 12.836, "beta": 93.74}, "sites": [["Hg", "2a", 0.0108, 0.0083, 0.1292], ["H", "2a", -0.0139, 0.1784, 0.6742], ["H", "2a", 0.0778, 0.1835, 0.5061], ["H", "2a", 0.1271, 0.2823, 0.2975], ["H", "2a", 0.1749, 0.8568, 0.7687], ["H", "2a", 0.2222, 0.5195, 0.4698], ["H", "2a", 0.2118, 0.9251, 0.4037], ["H", "2a", 0.2629, 0.4275, 0.9353], ["H", "2a", 0.2687, 0.8578, 0.6009], ["H", "2a", 0.275, 0.2544, 0.817], ["H", "2a", 0.3894, 0.7308, 0.1212], ["H", "2a", 0.3966, 0.4309, 0.8736], ["H", "2a", 0.403, 0.3569, 0.5609], ["H", "2a", 0.4597, 0.4112, 0.1738], ["H", "2a", 0.4463, 0.0303, 0.552], ["H", "2a", 0.435, 0.1732, 0.6765], ["H", "2a", 0.4543, 0.5783, 0.7156], ["C", "2a", 0.0477, 0.3285, 0.6585], ["C", "2a", 0.0745, 0.5168, 0.7334], ["C", "2a", 0.1002, 0.3302, 0.5636], ["C", "2a", 0.1544, 0.7072, 0.7119], ["C", "2a", 0.1804, 0.5196, 0.5431], ["C", "2a", 0.2073, 0.7079, 0.6173], ["C", "2a", 0.2181, 0.2323, 0.2934], ["C", "2a", 0.2256, 0.5652, 0.1569], ["C", "2a", 0.2617, 0.9138, 0.0262], ["C", "2a", 0.2651, 0.0346, 0.3533], ["C", "2a", 0.2856, 0.3719, 0.2261], ["C", "2a", 0.2962, 0.7401, 0.1024], ["C", "2a", 0.3209, 0.315, 0.8897], ["C", "2a", 0.383, 0.9723, 0.3486], ["C", "2a", 0.4039, 0.312, 0.2252], ["C", "2a", 0.4534, 0.1172, 0.2865], ["C", "2a", 0.4581, 0.206, 0.5963], ["O", "2a", 0.1166, 0.5628, 0.1485], ["O", "2a", 0.4215, 0.77, 0.4066], ["S", "2a", 0.1232, 0.9984, 0.9773], ["S", "2a", 0.3795, 0.0498, 0.9651]], "relaxed_in": "r²SCAN+rVV10", "starting_structure": "a measured one from the Crystallography Open Database"}, "values": {"mean_charges_e": {"Hg": 0.64, "H": 0.06, "C": 0.05, "O": -1.18, "S": 0.01}, "charges_of_unlike_sites_e": {"H1": 0.06, "H2": 0.06, "H3": 0.08, "H4": 0.05, "H5": 0.06, "H6": 0.07, "H7": 0.09, "H8": 0.03, "H9": 0.06, "H10": 0.03, "H11": 0.06, "H12": 0.05, "H13": 0.06, "H14": 0.07, "H15": 0.03, "H16": 0.06, "C1": -0.04, "C2": -0.19, "C3": -0.05, "C4": -0.04, "C5": -0.06, "C6": -0.06, "C7": -0.04, "C8": 0.94, "C9": -0.36, "C10": -0.01, "C11": -0.02, "C12": 0.0, "C13": -0.15, "C14": 0.52, "C15": -0.03, "C16": -0.03, "C17": 0.44, "S1": -0.08, "S2": 0.1}, "mean_basin_volumes_Å3": {"Hg": 23.8, "H": 6.4, "C": 10.5, "O": 14.7, "S": 24.4}}, "ground_state": {"method": "r²SCAN+rVV10", "program": "our DFT code", "energy_above_hull_meV_per_atom": 212, "magnetic_order": "none"}, "notes_on_the_results": {"notes": ["The remaining notes are on the crystal's structure and ground state.", "Its volume ends 8% smaller than in the measured structure from which it began. The calculation leaves out thermal and zero-point expansion."]}, "run_times": {"this_property": ["Our DFT code, r²SCAN+rVV10 single point with Bader charges (76 atoms, 60 k-points): 87 s on 16 vCPUs (Intel Xeon)."]}}